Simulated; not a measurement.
{"formula": "MgB2", "space_group": "P6/mmm", "property": "the optical frequencies, with the atoms that move in each", "method": {"name": "lattice dynamics at Γ, starting from the crystal as relaxed in RPBE", "program": "our DFT code", "run_in": "RPBE", "as_run": ["Our DFT code calculated the vibrations at Γ by perturbation theory in RPBE, for the relaxed crystal."], "in_general": "The harmonic frequencies at the zone centre of the primitive cell are calculated in the ground state's own method and magnetic order, for a metal or an insulator. They leave out the longitudinal shift, anharmonicity and the rest of the zone, so they can't show that a crystal is stable. Against 15 or more crystals' measurements, r²SCAN's and HSE06's highest frequency was typically 2 or 3% off, more if soft. Our DFT code gives the force constants, or VASP the forces on displaced atoms, from which our own scripts take them. The scripts impose the crystal's symmetry and the acoustic sum rule, and find the modes."}, "notes": ["Our DFT code calculated the vibrations at Γ by perturbation theory in RPBE, for the relaxed crystal."], "values": {"lowest_optical_vibration_at_Γ_in_cm⁻¹": 325, "highest_vibration_at_Γ_without_the_longitudinal_shift_in_cm⁻¹": 677}, "structure": {"cell": {"a": 3.096, "c": 3.557}, "sites": [["Mg", "1a", 0, 0, 0], ["B", "2d", "1/3", "2/3", 0.5]], "relaxed_in": "RPBE", "starting_structure": "a measured one from the Crystallography Open Database"}, "notes_on_the_results": {"notes": ["Optical vibrations at Γ in cm⁻¹, each with the element that has the largest share of its kinetic energy: 325 (×2, 53% B), 390 (53% B), 530 (×2, 100% B), 677 (100% B).", "Each element's frequency in cm⁻¹, if one of its atoms moved in every primitive cell, all in step, with the other atoms held, as a root mean square over sites and directions: Mg 239 and B 450. That leaves out the forces between an atom and its own copies, the nearest 3.1 Å away, so an atom that moved alone could be far faster. The root mean square of all the frequencies at Γ, with the three acoustic ones as zero, is 392 cm⁻¹."]}, "run_times": {"this_calculation": ["Our DFT code, RPBE DFPT Γ-point phonons with their ground state (3 atoms, 7,938 k-points): 18 s on 16 vCPUs (Intel Xeon)."]}}